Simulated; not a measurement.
{"formula": "Tl2VCl4", "space_group": "I4/mmm", "property": "band gap", "method": {"name": "HSE06, without phonons or spin–orbit coupling, but for the values that name the coupling", "program": "dft", "known_error": "In our tests on 44 magnetic insulators of 3d metals, HSE06 missed the measured gap, mostly an edge of absorption, by 0.7 eV on average, and was usually too wide."}, "notes": ["Whether the gap is direct is judged in the zone of the magnetic cell, which is twice as large as the crystal's primitive cell and folds its bands.", "Excitations within a partly filled d shell can absorb light far below this gap.", "That is with the moments along c, and is only an estimate, since a magnet's band edges may be other states in the two methods.", "The remaining notes are on the crystal's structure and ground state.", "r²SCAN+U+rVV10 can choose the wrong magnetic order, or give one to a crystal that really has none."], "structure": {"cell": {"a": 4.897, "c": 15.777}, "sites": [["Tl", "4e", 0, 0, 0.3563], ["V", "2a", 0, 0, 0], ["Cl", "4c", 0, 0.5, 0], ["Cl", "4e", 0, 0, 0.1583]], "relaxed_in": "r²SCAN+U+rVV10 (U = 1 eV on V)", "starting_structure": "a calculated one from the Alexandria database"}, "values": {"band_gap_eV": 3.39, "gap_type": "direct", "least_direct_gap_eV": 3.39, "band_gap_with_spin_orbit_eV": 3.14, "sizes_of_the_largest_moments_within_atomic_spheres_μB": {"V": 2.46}}, "ground_state": {"method": "r²SCAN+U+rVV10", "program": "dft", "energy_above_hull_meV_per_atom": 26, "band_gap_eV": 2.62, "band_gap_with_spin_orbit_eV": 2.37, "magnetic_order": "antiferromagnetic"}, "notes_on_the_results": {"notes": ["The gap with spin–orbit coupling is HSE06's, less the 0.25 eV that the coupling takes from the gap in r²SCAN+U+rVV10 on this structure."]}, "run_times": {"this_property": ["HSE06 single point with band energies (14 atoms, 3×3×3 k-mesh, bands at 7 k-points, spin-polarised): 41 s on 16 vCPUs (Intel Xeon)."]}}